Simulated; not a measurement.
{"formula": "IrClF4", "space_group": "P2_1", "property": "refractive index and optical absorption", "method": {"name": "r²SCAN+rVV10 by independent particles, moved to HSE06's gap, without excitons, local fields, phonons or spin–orbit coupling", "program": "dft", "known_error": "We have no test on magnets, and in our tests on 54 other crystals with direct gaps over 1.2 eV, it missed the refractive index measured below the gap by 3% on average."}, "notes": ["Spin–orbit coupling, which is left out, may change the gap and this spectrum.", "The onsets share the error of HSE06's gap. In our one test on a magnet of a 4d or 5d metal HSE06's gap was about 2 eV wider than the measured one, and in 44 magnetic insulators of 3d metals it missed by 0.7 eV on average.", "The remaining notes are on the crystal's structure and ground state.", "Without a U, the gap in r²SCAN+rVV10 of a compound with moments on an open d shell can be several times too narrow.", "The magnetic orders were compared without spin–orbit coupling, which is strong on Ir, and can change which is lowest.", "r²SCAN+rVV10 can choose the wrong magnetic order, or give one to a crystal that really has none."], "caution": "Some of these results are doubtful; see the notes after them.", "values": {"refractive_index_at_long_wavelengths": 2.04, "electronic_permittivity": 4.15, "refractive_index_at_589_nm": 2.12, "refractive_index_at_589_nm_by_polarisation": {"at 39° from a": 2.03, "along b": 2.18, "at 35° from c": 2.28}, "birefringence_at_long_wavelengths": 0.216, "birefringence_at_589_nm": 0.252, "abbe_number": null, "onset_of_direct_absorption_at_1_per_μm_eV": 1.64, "onset_above_band_gap_eV": 0.11, "onset_of_direct_absorption_at_10_per_μm_eV": 2.01, "direct_absorption_at_589_nm_per_μm": 18, "efficiency_of_an_ideal_solar_cell_0.5_μm_thick_by_direct_absorption_percent": 26.3}, "structure": {"cell": {"a": 5.605, "b": 5.065, "c": 7.036, "beta": 93.64}, "sites": [["Ir", "2a", 0.0998, 0, 0.183], ["Cl", "2a", 0.3299, 0.8169, 0.4096], ["F", "2a", 0.076, 0.3094, 0.3239], ["F", "2a", 0.1242, 0.6683, 0.0293], ["F", "2a", 0.1789, 0.3725, 0.7246], ["F", "2a", 0.3518, 0.1341, 0.0553]], "relaxed_in": "r²SCAN+rVV10", "starting_structure": "a calculated one from the Alexandria database"}, "ground_state": {"method": "r²SCAN+rVV10", "program": "dft", "energy_above_hull_meV_per_atom": 34, "magnetic_order": "antiferromagnetic"}, "notes_on_the_results": {"notes": ["Every transition is moved up by 1.23 eV, which makes the least direct gap 1.60 eV, as in HSE06. The band gap in HSE06 is 1.53 eV, and without phonons nothing is absorbed between the two.", "The transition across r²SCAN+rVV10's least direct gap is forbidden or nearly so: its Kane energy 2|p|²/m is under 0.01 eV. No transition at that point up to 3.0 eV higher has a mean Kane energy of 1 eV.", "Some polarisation reaches 1 per μm at 1.60 eV, and at 1.98 eV all of them do, a spread of 0.39 eV. The first polarisation lies along b and the last at 35° from a, 90° apart. In between, the strongest absorption falls back to 1.8 per μm, at 1.70 eV.", "Up to 9 eV, the mean ε₂, smoothed by 0.1 eV, has 8 peaks, of which the lowest in energy and the most prominent are 2.8 at 2.1 eV, 2.4 at 2.8 eV, 3.3 at 3.4 eV and 4.7 at 5.6 eV.", "Light of 589 nm lies above the direct gap, so the index there is the real part of a complex one, which we haven't tested and which can change fast with the wavelength. The mean index doesn't rise from 656 nm to 486, where it is 2.44 and 2.18, so it has no Abbe number.", "Sunlight (AM1.5G) offers 28.0 mA/cm² above the band gap of 1.53 eV, of which a film 500 nm thick on a mirror, with no reflection at its front, absorbs 23.3 by direct transitions. With only the radiative loss of a perfect absorber with that gap, a film's efficiency would be 26.3%. That is as uncertain as the absorption near the edge.", "The shift exceeds the gap that it corrects, so the strength of the absorption near the edge is uncertain. Where that absorption is strong, the index is uncertain too, even at long wavelengths. In a magnet one shift for all transitions is crude, and those within an ion's own shell, which colour many such crystals, are missing. Local fields would lower the index and the absorption most for light polarised perpendicular to its chains. If p, d or f levels of Ir form a band edge, spin–orbit coupling mixes them, which can brighten a weak or forbidden transition, though not one that parity forbids, and can shrink the spread between polarisations.", "The remaining notes are on the crystal's structure and ground state.", "The crystal's relaxation began in space group P1 with 12 atoms in the primitive cell, and ended within 0.03 Å of the higher symmetry of space group P2_1.", "By the formula's charges, its Ir has four 5d electrons, and in an octahedron spin–orbit coupling usually leaves such an ion with no moment (J = 0). So the real crystal may well have no moments on Ir, and no order of them. In our tests K₂OsBr₆ and Ba₂YIrO₆ kept their moments even with the coupling, though both are really non-magnetic (Warzanowski et al., doi:10.1103/PhysRevB.108.125120, 2023; and Hammerath et al., arXiv:1707.06027, 2017)."]}, "run_times": {"this_property": ["HSE06 single point with band energies (24 atoms, 16 k-points, bands at 2 k-points, spin-polarised): 71 s on 16 vCPUs (Intel Xeon).", "r²SCAN+rVV10 single point with independent-particle optics (24 atoms, 96 k-points, 205 bands, k·p interpolation between the k-points, spin-polarised): 3.2 min on 16 vCPUs (Intel Xeon).", "r²SCAN+rVV10 single point with independent-particle optics (24 atoms, 96 k-points, 1 k-point for the optics, 49 empty bands, spin-polarised): 1.7 min on 16 vCPUs (Intel Xeon).", "Together these used 96 vCPU-minutes."]}}